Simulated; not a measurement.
{"formula": "ScTi9N9", "space_group": "P-1", "property": "plasma frequency and Fermi velocity", "method": {"name": "r²SCAN", "program": "The DFT code and BoltzTraP2 26.3.1", "known_error": "In our tests on 28 metals, its plasma frequencies missed the measured ones by 13% in the median and were mostly too high, most of all in the magnets Fe and FeSn, at 1.7 and 2.6 times the measured."}, "notes": ["BoltzTraP2 interpolated the bands from 12772 irreducible k-points. The sums over the Fermi surface are at 300 K, without spin–orbit coupling. The plasma frequency is Drude's, unscreened. All electrons are taken to have one mean free path λ, which isn't calculated. Correlations that make electrons heavier are left out."], "values": {"plasma_frequency_eV": 3.18, "rms_fermi_velocity_1e5_m_per_s": 3.16, "resistivity_times_mean_free_path_1e-16_ohm_m2": 16.8, "lowest_plasma_frequency_eV": 2.77, "highest_plasma_frequency_eV": 3.49, "resistivity_times_mean_free_path_along_best_axis_1e-16_ohm_m2": 14.4, "resistivity_times_mean_free_path_along_worst_axis_1e-16_ohm_m2": 21.2}, "structure": {"cell": {"a": 5.2, "b": 6.016, "c": 6.737, "alpha": 77.11, "beta": 75.06, "gamma": 73.17}, "sites": [["Sc", "1a", 0, 0, 0], ["Ti", "1c", 0, 0.5, 0], ["Ti", "2i", 0.1864, 0.297, 0.6015], ["Ti", "2i", 0.1913, 0.8074, 0.6059], ["Ti", "2i", 0.3924, 0.6034, 0.1905], ["Ti", "2i", 0.3968, 0.1009, 0.2067], ["N", "1f", 0.5, 0, 0.5], ["N", "2i", 0.098, 0.4005, 0.3006], ["N", "2i", 0.1016, 0.8974, 0.3066], ["N", "2i", 0.3065, 0.2051, 0.8962], ["N", "2i", 0.3067, 0.6933, 0.8984]], "relaxed_in": "r²SCAN", "starting_structure": "a calculated one from the Materials Project"}, "ground_state": {"method": "r²SCAN", "program": "dft", "energy_above_hull_meV_per_atom": 18, "magnetic_order": "none"}, "notes_on_the_results": {"notes": ["The plasma frequency is 3.49 eV at 40° from the normal to the ab plane, 3.23 at 37° from b and 2.77 at 9° from the normal to the bc plane, with a root mean square of 3.18.", "The resistivity times λ is 14.4 × 10⁻¹⁶ Ω m² at 36° from the normal to the ac plane, 16.2 at 35° from c and 21.2 at 17° from the normal to the bc plane, with a harmonic mean of 16.8."]}, "run_times": {"this_property": ["r²SCAN single point with band energies, 18 runs (19 atoms, 240 k-points): from 19 s (bands at 190 k-points) to 77 s (bands at 1,596 k-points) on 16 vCPUs (AMD EPYC), summing to 14 min.", "BoltzTraP2, band interpolation and Boltzmann transport, 3 runs (19 atoms, 6 bands): from 4 s (190 irreducible k-points) to 9 s (1,514 irreducible k-points) on 4 vCPUs (Intel Xeon), summing to 17 s.", "BoltzTraP2, band interpolation and Boltzmann transport, 2 runs (19 atoms, 6 bands): 40 s (4,422 irreducible k-points) and 9.0 min (12,772 irreducible k-points) on 32 vCPUs.", "Together these used 9.0 vCPU-hours."]}}